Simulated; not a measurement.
{"stack": "Al₂O₃ on In-terminated InP(001)", "model": "The clean cell has 262 atoms and is 11.8 × 11.8 Å in the plane. It repeats 19 Å of InP and 13 Å of amorphous Al₂O₃, with no vacuum. The cell is a periodic stack of 19 Å of InP(001), at its own r²SCAN lattice in the plane, and 13 Å of amorphous Al₂O₃, of about 3.2 g/cm³. The channel's two faces have 34 In–O and 2 In–H bonds. The film has just enough oxygen to close every shell. The learned potentials NEP89 and PET-MAD melted the film and cooled it over about 140 ps, with restraints that kept the faces' chosen bonds, the layers and a small dipole, and kept it from crystallising. It was chosen from several such quenches for a clean gap and a weak field in the channel, in r²SCAN, as Al₂O₃ on cation-terminated In₀.₅Ga₀.₅As(001), whose elements were then changed. r²SCAN made and undid 12 defects in it, to let it settle, and relaxed its atoms and its period. A real interface has many local structures, and this is only one model. The disorder of so small a cell leaves a built-in field of about 0.5 V/nm in the film, in HSE06, which shifts its levels with depth.", "method": "Plane-wave PAW DFT, with waves that fade out about a cutoff of 510 eV and end at 561, the one k-point (¼, ¼, ¼) and 0.01 eV of Gaussian smearing. The meta-GGA r²SCAN and the screened hybrid HSE06 each relaxed all the atoms, at a fixed lattice. A layer's band edges are calculated apart, in the same functional on a k-mesh, and lined up by the potential at its inner atoms. They are the bulk material's, and lack a thin layer's confinement, though a monolayer's are those of the lone sheet. A crystal's have r²SCAN's shift from spin–orbit coupling, which nothing else has, and a glass's lie in the tails of its bands. The edges of InP are its own crystal's, unstrained, over the whole zone and with r²SCAN's shift from spin–orbit coupling. The edges of amorphous Al₂O₃ are the mean highest filled and lowest empty levels of 6 bulk cells of about 110 atoms. They lie in its bands' tails, lack spin–orbit coupling, and in HSE06 scatter by 0.16 and 0.10 eV. Learned potentials quenched those cells, which were picked from more for a low energy and a wide gap, and DFT relaxed them.", "known_errors": "Against 36 measured valence offsets at insulators, HSE06 was 0.73 eV off on average (36% of their size), mostly too low. That missed our marks, but beat predicting no change between like cases. Against 21 measured barriers for electrons, counted from either edge of the channel, HSE06 was 0.62 eV off on average (19% of their size). That missed our marks, but beat predicting no change between like cases. Laboratories differ by over 1 eV on several of these pairs, and many samples have an interlayer that these stacks lack. This stack's HSE06 barrier for electrons from the valence edge of InP into amorphous Al₂O₃, as a mean over its interfaces, is 0.16 eV (4%) over the median of 2 laboratories' measurements, which span 0.6 eV. So small an interface with a glass has a dipole of its own: over the unstrained models of SiO₂ on Si(001), HSE06's barrier for holes runs from 3.4 to 4.1 eV, a range of 18%. G₀W₀'s edges aren't shown to be better than the hybrids'. It has no vertex terms or vibrations, its gap of Si is 1.41 eV, or 26% over the 1.12 measured at room temperature, and a start from r²SCAN made seven crystals' gaps 6 to 15% narrower.", "band_offsets": [{"at": "interface 1, the upper cation-terminated (001) face of InP under Al₂O₃", "from": "InP", "into": "amorphous Al₂O₃", "barrier for holes, eV": {"HSE06": 1.71, "HISS": 2.18, "TASK": 1.25, "r²SCAN": 1.15}, "barrier for electrons, eV": {"HSE06": 2.4, "HISS": 2.63, "TASK": 3.09, "r²SCAN": 2.23}}, {"at": "interface 2, the lower cation-terminated (001) face of InP under Al₂O₃", "from": "InP", "into": "amorphous Al₂O₃", "barrier for holes, eV": {"HSE06": 1.31, "HISS": 1.76, "TASK": 0.84, "r²SCAN": 0.76}, "barrier for electrons, eV": {"HSE06": 2.81, "HISS": 3.05, "TASK": 3.49, "r²SCAN": 2.61}}], "layers": [{"material": "InP", "heights_angstrom": [-0.2, 18.6], "bulk_gap_eV": {"HSE06": 1.32, "HISS": 1.7, "TASK": 1.78, "r²SCAN": 1.0}, "the edges' shifts by G₀W₀ from HSE06, in the bulk crystal, eV": {"valence": -0.57, "conduction": -0.42}, "HSE06's slope of an electron's energy along z, eV/nm, by a fit that is drawn towards zero where the sites scatter": -0.09}, {"material": "amorphous Al₂O₃", "heights_angstrom": [18.6, 31.4], "bulk_gap_eV": {"HSE06": 5.44, "HISS": 6.51, "TASK": 6.12, "r²SCAN": 4.37}, "HSE06's slope of an electron's energy along z, eV/nm, by a fit that is drawn towards zero where the sites scatter": 0.45}], "this_cell's_own_gap_at_its_k_point_eV": {"HSE06": 2.26, "HISS": 2.6, "TASK": 2.51, "r²SCAN": 1.84}, "structure_in_HSE06": {"lattice_angstrom": [[11.814, 0.0, 0.0], [0.0, 11.814, 0.0], [0.334, 0.499, 31.641]], "symbols": ["In", "In", "In", "In", "In", "In", "In", "In", "P", "P", "P", "P", "P", "P", "P", "P", "In", "In", "In", "In", "In", "In", "In", "In", "P", "P", "P", "P", "P", "P", "P", "P", "In", "In", "In", "In", "In", "In", "In", "In", "P", "P", "P", "P", "P", "P", "P", "P", "In", "In", "In", "In", "In", "In", "In", "In", "P", "P", "P", "P", "P", "P", "P", "P", "In", "In", "In", "In", "In", "In", "In", "In", "P", "P", "P", "P", "P", "P", "P", "P", "In", "In", "In", "In", "In", "In", "In", "In", "P", "P", "P", "P", "P", "P", "P", "P", "In", "In", "In", "In", "In", "In", "In", "In", "O", "O", "O", "O", "O", "O", "O", "O", "O", "H", "O", "O", "O", "O", "O", "O", "O", "H", "O", "O", "O", "O", "O", "O", "O", "Al", "O", "O", "O", "O", "Al", "O", "O", "Al", "O", "Al", "O", "Al", "Al", "Al", "Al", "O", "Al", "Al", "O", "O", "Al", "Al", "O", "Al", "O", "O", "Al", "O", "O", "O", "Al", "O", "Al", "O", "O", "Al", "O", "Al", "O", "Al", "O", "Al", "O", "Al", "O", "O", "Al", "O", "Al", "Al", "Al", "O", "O", "O", "O", "O", "Al", "Al", "O", "Al", "O", "O", "Al", "O", "Al", "Al", "Al", "O", "Al", "O", "O", "Al", "O", "O", "O", "Al", "Al", "Al", "O", "Al", "O", "O", "Al", "O", "O", "O", "O", "Al", "O", "Al", "Al", "Al", "Al", "O", "Al", "Al", "O", "O", "O", "O", "O", "O", "Al", "Al", "O", "O", "Al", "O", "O", "O", "Al", "Al", "O", "Al", "Al", "Al", "Al", "Al", "O", "O", "O", "Al", "O", "O", "O", "O", "O", "Al", "O", "O", "O", "O"], "positions_angstrom": [[0.52, 0.13, 0.07], [2.75, 3.32, 0.24], [-0.33, 6.31, 0.17], [2.93, 9.09, 0.98], [6.07, 0.03, 0.43], [8.98, 3.06, 0.15], [6.43, 5.71, 0.01], [8.92, 9.22, 0.91], [1.54, 1.71, 1.82], [4.52, 4.75, 1.57], [1.36, 7.42, 1.85], [4.55, 10.63, 2.04], [7.42, 1.77, 1.7], [10.29, 4.65, 1.7], [7.32, 7.48, 1.78], [10.64, 10.77, 1.86], [0.01, 3.2, 3.19], [2.98, 0.33, 3.39], [0.05, 9.11, 3.32], [3.06, 6.08, 3.22], [5.9, 3.27, 3.15], [8.97, 0.31, 3.21], [5.98, 8.99, 3.37], [8.85, 6.09, 3.26], [1.54, 4.63, 4.69], [4.54, 1.78, 4.75], [1.55, 10.56, 4.79], [4.42, 7.59, 4.78], [7.38, 4.64, 4.74], [10.37, 1.78, 4.75], [7.5, 10.57, 4.69], [10.36, 7.58, 4.72], [0.03, 0.26, 6.2], [3.0, 3.19, 6.22], [0.07, 6.13, 6.17], [3.0, 9.1, 6.27], [6.0, 0.23, 6.17], [8.88, 3.21, 6.23], [5.94, 6.13, 6.23], [8.93, 9.09, 6.2], [1.53, 1.71, 7.68], [4.47, 4.66, 7.71], [1.51, 7.61, 7.7], [4.51, 10.59, 7.69], [7.44, 1.7, 7.7], [10.39, 4.68, 7.68], [7.43, 7.63, 7.68], [10.39, 10.58, 7.68], [0.05, 3.19, 9.16], [3.01, 0.24, 9.16], [0.04, 9.1, 9.16], [3.0, 6.14, 9.17], [5.96, 3.19, 9.17], [8.92, 0.23, 9.17], [5.96, 9.1, 9.17], [8.92, 6.16, 9.15], [1.51, 4.69, 10.64], [4.47, 1.72, 10.64], [1.51, 10.58, 10.63], [4.49, 7.6, 10.64], [7.44, 4.68, 10.62], [10.4, 1.71, 10.64], [7.44, 10.57, 10.64], [10.39, 7.62, 10.65], [0.05, 0.23, 12.15], [2.99, 3.21, 12.09], [0.05, 6.15, 12.15], [2.97, 9.07, 12.06], [5.98, 0.27, 12.1], [8.93, 3.22, 12.09], [5.99, 6.15, 12.13], [8.91, 9.08, 12.12], [1.5, 1.78, 13.59], [4.48, 4.66, 13.57], [1.52, 7.64, 13.62], [4.46, 10.55, 13.47], [7.46, 1.77, 13.56], [10.39, 4.65, 13.62], [7.49, 7.59, 13.64], [10.35, 10.56, 13.61], [0.02, 3.2, 15.16], [3.03, 0.25, 14.91], [-0.05, 9.04, 15.11], [3.0, 6.12, 15.04], [5.94, 3.18, 15.06], [8.91, 0.29, 15.05], [5.98, 9.17, 14.96], [8.95, 6.08, 15.16], [1.56, 4.7, 16.58], [4.63, 1.48, 16.45], [1.41, 10.74, 16.37], [4.6, 7.59, 16.43], [7.42, 4.58, 16.63], [10.39, 1.66, 16.64], [7.28, 10.76, 16.46], [10.49, 7.46, 16.72], [0.3, 0.45, 18.16], [3.03, 2.93, 17.66], [0.48, 6.16, 18.46], [2.96, 9.11, 17.44], [6.03, 0.34, 18.45], [8.81, 2.97, 18.15], [6.31, 6.43, 17.96], [8.8, 9.11, 17.53], [1.48, 7.95, 18.36], [7.28, 8.1, 18.59], [1.49, 2.03, 18.77], [7.75, 1.39, 19.14], [-0.32, -0.03, 20.08], [4.41, 3.3, 19.16], [0.66, 4.58, 19.9], [2.68, 10.12, 19.3], [4.3, 0.67, 19.75], [9.58, 4.03, 19.28], [6.02, 5.81, 19.95], [8.61, 10.22, 19.35], [8.09, 4.83, 30.63], [1.27, 4.73, 31.21], [2.11, -0.98, 31.42], [8.21, -0.49, 31.74], [1.71, 2.15, 30.14], [4.25, 3.04, 30.85], [-0.36, 7.11, 29.82], [4.15, 9.37, 30.7], [6.42, 0.22, 30.03], [10.88, 2.5, 30.72], [6.08, 7.08, 29.94], [10.35, 8.45, 31.42], [10.15, 3.32, 25.99], [6.66, 15.47, 22.12], [8.87, 5.19, 24.45], [17.09, 6.83, 24.86], [12.02, 13.23, 25.42], [2.56, 2.91, 21.23], [19.66, 16.07, 28.91], [9.83, 7.37, 22.63], [-8.48, 5.97, 19.68], [5.91, 12.87, 22.81], [6.46, 14.47, 23.57], [9.99, 8.41, 29.67], [23.94, 9.03, 22.68], [16.58, 15.45, 27.89], [13.12, 8.99, 19.75], [12.2, 10.37, 28.77], [12.9, 2.91, 20.24], [1.75, -1.5, 24.23], [-1.59, 3.24, 22.14], [14.39, -6.73, 27.14], [7.27, 0.13, 22.14], [4.1, 4.73, 23.87], [-3.36, 4.13, 25.91], [7.17, 6.0, 24.24], [-5.69, 4.63, 28.64], [3.78, -5.27, 23.98], [10.87, 4.87, 22.4], [14.17, 1.43, 27.31], [11.37, 3.59, 27.25], [9.69, 0.47, 26.5], [10.81, -0.37, 23.19], [6.72, 4.75, 25.41], [14.82, -1.31, 29.96], [11.42, 9.34, 20.01], [12.8, 13.83, 23.95], [8.78, 24.72, 24.16], [20.33, 14.5, 28.75], [2.36, 8.95, 25.24], [18.03, 13.98, 21.12], [12.95, 5.09, 24.87], [-3.0, -4.34, 28.66], [6.16, 6.7, 21.53], [13.87, -6.19, 22.13], [2.57, 19.89, 27.74], [7.12, 20.03, 21.37], [8.43, 8.55, 22.67], [8.46, 9.55, 29.75], [4.71, 4.0, 21.59], [7.12, 9.28, 19.91], [10.79, 9.43, 28.42], [0.71, 0.97, 27.0], [3.96, 10.83, 20.32], [10.19, -5.81, 23.65], [8.5, 14.86, 21.69], [13.71, 6.42, 28.11], [11.69, 18.74, 20.62], [19.59, 2.49, 26.24], [13.02, 8.3, 26.38], [5.15, 8.55, 29.56], [-0.48, 0.78, 21.79], [7.57, 7.69, 24.02], [17.17, 12.17, 28.54], [2.57, 17.75, 25.38], [13.38, 3.7, 23.77], [10.23, 10.52, 26.88], [6.53, 7.45, 27.25], [7.28, 13.54, 24.8], [-9.69, 9.24, 22.62], [12.36, 15.31, 30.18], [4.53, 11.82, 26.75], [3.65, 13.2, 26.06], [1.2, 12.7, 22.55], [11.51, 2.0, 28.05], [12.2, 17.29, 21.39], [10.93, 2.28, 23.45], [-2.41, 7.58, 25.75], [16.27, 5.32, 27.01], [5.52, -5.49, 28.26], [10.94, -3.49, 21.5], [19.95, 8.95, 25.28], [9.53, 9.52, 21.59], [4.35, 14.03, 20.75], [14.96, 10.63, 21.98], [2.74, 1.21, 24.54], [-1.17, 13.04, 29.42], [15.51, 20.55, 26.35], [18.71, 0.27, 27.41], [13.79, 9.53, 28.85], [16.05, 12.96, 22.34], [5.37, 8.16, 26.05], [12.03, -0.64, 27.24], [8.02, -0.6, 29.99], [7.64, 8.86, 28.25], [6.04, 11.24, 26.06], [-1.58, 1.64, 25.11], [14.66, 19.9, 23.78], [12.06, 6.13, 28.56], [-0.08, 10.2, 23.97], [-0.16, 4.43, 28.82], [17.89, 9.68, 28.63], [18.69, 5.42, 22.54], [6.1, 12.23, 24.59], [-0.44, 2.45, 21.01], [11.06, 6.54, 27.2], [8.91, -0.31, 23.01], [14.85, 18.6, 21.15], [5.63, 10.25, 19.81], [3.66, 11.94, 29.33], [21.11, 6.64, 27.24], [2.24, -3.5, 21.1], [10.96, 9.56, 25.41], [8.56, 9.72, 26.89], [7.93, 1.41, 20.96], [20.2, 1.29, 27.6], [4.56, 14.77, 26.13], [4.98, 4.54, 25.39], [14.63, 0.3, 22.99], [10.08, 10.64, 20.32], [-0.49, -4.06, 25.87], [4.55, 4.81, 20.01], [3.03, 27.41, 28.36], [20.32, 9.97, 23.85], [11.78, 11.71, 29.9], [14.83, 4.06, 22.59], [8.6, 16.87, 27.44], [4.13, 7.54, 28.53], [18.14, 9.56, 25.59], [9.49, 12.25, 21.33], [4.5, 6.88, 22.13], [14.85, 13.73, 28.94], [11.67, 6.34, 24.6], [-2.63, 12.14, 29.05], [12.81, 4.28, 26.45], [28.48, 13.89, 28.63]]}, "run_times": ["r²SCAN relaxation (262 atoms): 101 s on 16 vCPUs (AMD EPYC).", "r²SCAN single point with a search for lower states in the DFT code (262 atoms): 168 s on 16 vCPUs (AMD EPYC).", "HSE06 relaxation (262 atoms): 233 s on 32 vCPUs (AMD EPYC).", "HSE06 single point with a search for lower states in the DFT code (262 atoms): 54 s on one H200.", "HISS single point with a search for lower states in the DFT code (262 atoms): 61 s on one H200.", "TASK single point with a search for lower states in the DFT code (262 atoms): 163 s on 16 vCPUs (AMD EPYC)."]}